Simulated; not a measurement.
{"series": "Core levels after adsorption of Hthd on hydroxylated crystalline oxides", "what_changes": "the oxide", "about": "These values are gathered from the members' own records, and the series may have further members that aren't given here. A pair of members is compared in the methods that have both. The methods disagree on it if two put it in opposite orders, each by more than any stated margin, and it's otherwise too close to tell if one is within that margin. Signs are counted likewise. A percentage is null where the mean size is within the margin. Agreement between methods doesn't show that they're right.", "quantities": [{"quantity": "O 1s binding energy from the clean face's vacuum level, in eV", "methods_and_checks": ["Plane-wave PAW DFT in VASP 6.6.1, as the difference of total energies with and without a core hole, corrected on a surface for the hole's periodic images. Each functional takes the same structure, which r²SCAN+rVV10 in our DFT code relaxed, mostly from a learned potential's proposal. Each element's binding energies are tied to one measured line, so the functionals' agreement on their size shows little, and it's their changes between members that test them. The runs have a frozen core, and on our test molecules r²SCAN's 2p shifts of Al, Si, P and S were on average 6 to 7% larger than all-electron PySCF's, by up to 0.6 eV, and some metals' were off by as large a share or more. A small shift whose initial- and final-state parts nearly cancel can be off by a larger one. A member with unlike atoms of an element gives the sort that its note names. Unless the quantity names an element, that atom can be of another element from one member to the next, as the one that binds comes first. Outside metals each face has its own zero, its vacuum level, so a change of binding energy between faces includes that of their potentials, and spectra wouldn't show it as it stands. Members can differ in their site and coverage, and their own records have the known errors."], "members": [{"member": "hydroxylated α-Al₂O₃(0001), with 15.3 bridging OH per nm²", "note": "1s of O in Hthd (which has no bond to the surface), bonded to C; its sort is unchecked against measurements", "r²SCAN": 536.48, "HSE06": 536.44, "PBEsol": 536.55}, {"member": "α-cristobalite SiO₂(101) with 4.9 single silanols per nm²", "note": "1s of O in Hthd (which has no bond to the surface), bonded to C; its sort is unchecked against measurements", "r²SCAN": 537.77, "HSE06": 537.72, "PBEsol": 537.84}, {"member": "hydroxylated monoclinic HfO₂(-111), with 2.3 terminal OH and 2.3 bridging OH per nm²", "note": "1s of O in Hthd, bonded to H and C, and to Hf of the surface; its sort is unchecked against measurements", "r²SCAN": 538.94, "HSE06": 538.91, "PBEsol": 538.86}]}, {"quantity": "shift from free Hthd's O bonded to C, in eV", "methods_and_checks": ["Plane-wave PAW DFT in VASP 6.6.1, as the difference of total energies with and without a core hole, corrected on a surface for the hole's periodic images. Each functional takes the same structure, which r²SCAN+rVV10 in our DFT code relaxed, mostly from a learned potential's proposal. Each element's binding energies are tied to one measured line, so the functionals' agreement on their size shows little, and it's their changes between members that test them. The runs have a frozen core, and on our test molecules r²SCAN's 2p shifts of Al, Si, P and S were on average 6 to 7% larger than all-electron PySCF's, by up to 0.6 eV, and some metals' were off by as large a share or more. A small shift whose initial- and final-state parts nearly cancel can be off by a larger one. A member with unlike atoms of an element gives the sort that its note names. Unless the quantity names an element, that atom can be of another element from one member to the next, as the one that binds comes first. Outside metals each face has its own zero, its vacuum level, so a change of binding energy between faces includes that of their potentials, and spectra wouldn't show it as it stands. Members can differ in their site and coverage, and their own records have the known errors."], "members": [{"member": "hydroxylated α-Al₂O₃(0001), with 15.3 bridging OH per nm²", "note": "1s of O in Hthd (which has no bond to the surface), bonded to C; counted from free Hthd's O bonded to C; its sort is unchecked against measurements", "r²SCAN": -0.49, "HSE06": -0.49, "PBEsol": -0.53}, {"member": "α-cristobalite SiO₂(101) with 4.9 single silanols per nm²", "note": "1s of O in Hthd (which has no bond to the surface), bonded to C; counted from free Hthd's O bonded to C; its sort is unchecked against measurements", "r²SCAN": 0.81, "HSE06": 0.79, "PBEsol": 0.76}, {"member": "hydroxylated monoclinic HfO₂(-111), with 2.3 terminal OH and 2.3 bridging OH per nm²", "note": "1s of O in Hthd, bonded to C, and to Hf of the surface; counted from free Hthd's O bonded to C; its sort is unchecked against measurements", "r²SCAN": 0.39, "HSE06": 0.39, "PBEsol": 0.31}], "agreement": {"margin": 0.1, "all methods": {"on_each_member's_sign": {"agree": 3, "disagree": 0}, "on_each_pair's_order": {"agree": 3, "disagree": 0}}, "HSE06 against r²SCAN": {"on_each_member's_sign": {"agree": 3, "disagree": 0}, "on_each_pair's_order": {"agree": 3, "disagree": 0}, "mean_difference": -0.00667, "mean_absolute_difference_as_percent_of_the_mean_size": 1.2, "mean_absolute_difference_in_changes_between_members_as_percent_of_their_mean_size": 1.5}, "PBEsol against r²SCAN": {"on_each_member's_sign": {"agree": 3, "disagree": 0}, "on_each_pair's_order": {"agree": 3, "disagree": 0}, "mean_difference": -0.0567, "mean_absolute_difference_as_percent_of_the_mean_size": 10.1, "mean_absolute_difference_in_changes_between_members_as_percent_of_their_mean_size": 3.1}}}, {"quantity": "C 1s binding energy from the clean face's vacuum level, in eV", "methods_and_checks": ["Plane-wave PAW DFT in VASP 6.6.1, as the difference of total energies with and without a core hole, corrected on a surface for the hole's periodic images. Each functional takes the same structure, which r²SCAN+rVV10 in our DFT code relaxed, mostly from a learned potential's proposal. Each element's binding energies are tied to one measured line, so the functionals' agreement on their size shows little, and it's their changes between members that test them. The runs have a frozen core, and on our test molecules r²SCAN's 2p shifts of Al, Si, P and S were on average 6 to 7% larger than all-electron PySCF's, by up to 0.6 eV, and some metals' were off by as large a share or more. A small shift whose initial- and final-state parts nearly cancel can be off by a larger one. A member with unlike atoms of an element gives the sort that its note names. Unless the quantity names an element, that atom can be of another element from one member to the next, as the one that binds comes first. Outside metals each face has its own zero, its vacuum level, so a change of binding energy between faces includes that of their potentials, and spectra wouldn't show it as it stands. Members can differ in their site and coverage, and their own records have the known errors."], "members": [{"member": "hydroxylated α-Al₂O₃(0001), with 15.3 bridging OH per nm²", "note": "1s of C in Hthd (which has no bond to the surface), bonded to O and 2 C; its own record has a doubt; its sort is unchecked against measurements. Its energy was slow to settle, probably as electrons drifted into a level that the hole pulls down, so every functional's value may include some or all of that transfer. Its values, but for PBEsol's, are from a second start, which stops sooner, with less transfer of electrons, and where a transfer is real the first may be the better.", "HSE06": 292.16, "PBEsol": 291.84}, {"member": "α-cristobalite SiO₂(101) with 4.9 single silanols per nm²", "note": "1s of C in Hthd (which has no bond to the surface), bonded to O and 2 C; its sort is unchecked against measurements", "r²SCAN": 292.71, "HSE06": 292.87, "PBEsol": 292.68}, {"member": "hydroxylated monoclinic HfO₂(-111), with 2.3 terminal OH and 2.3 bridging OH per nm²", "note": "1s of C in Hthd, bonded to O and 2 C; its own record has a doubt; its sort is unchecked against measurements. Its energy was slow to settle, probably as electrons drifted into a level that the hole pulls down, so every functional's value may include some or all of that transfer.", "HSE06": 292.66, "PBEsol": 292.39}]}, {"quantity": "shift from free Hthd's C bonded to O and 2 C, in eV", "methods_and_checks": ["Plane-wave PAW DFT in VASP 6.6.1, as the difference of total energies with and without a core hole, corrected on a surface for the hole's periodic images. Each functional takes the same structure, which r²SCAN+rVV10 in our DFT code relaxed, mostly from a learned potential's proposal. Each element's binding energies are tied to one measured line, so the functionals' agreement on their size shows little, and it's their changes between members that test them. The runs have a frozen core, and on our test molecules r²SCAN's 2p shifts of Al, Si, P and S were on average 6 to 7% larger than all-electron PySCF's, by up to 0.6 eV, and some metals' were off by as large a share or more. A small shift whose initial- and final-state parts nearly cancel can be off by a larger one. A member with unlike atoms of an element gives the sort that its note names. Unless the quantity names an element, that atom can be of another element from one member to the next, as the one that binds comes first. Outside metals each face has its own zero, its vacuum level, so a change of binding energy between faces includes that of their potentials, and spectra wouldn't show it as it stands. Members can differ in their site and coverage, and their own records have the known errors."], "members": [{"member": "hydroxylated α-Al₂O₃(0001), with 15.3 bridging OH per nm²", "note": "1s of C in Hthd (which has no bond to the surface), bonded to O and 2 C; counted from free Hthd's C bonded to O and 2 C (the mean of 2 such atoms, at 292.26 eV in r²SCAN, which lie from 292.21 to 292.31); its own record has a doubt; its sort is unchecked against measurements. Its energy was slow to settle, probably as electrons drifted into a level that the hole pulls down, so every functional's value may include some or all of that transfer. Its values, but for PBEsol's, are from a second start, which stops sooner, with less transfer of electrons, and where a transfer is real the first may be the better.", "HSE06": -0.3, "PBEsol": -0.43}, {"member": "α-cristobalite SiO₂(101) with 4.9 single silanols per nm²", "note": "1s of C in Hthd (which has no bond to the surface), bonded to O and 2 C; counted from free Hthd's C bonded to O and 2 C (the mean of 2 such atoms, at 292.26 eV in r²SCAN, which lie from 292.21 to 292.31); its sort is unchecked against measurements", "r²SCAN": 0.45, "HSE06": 0.42, "PBEsol": 0.41}, {"member": "hydroxylated monoclinic HfO₂(-111), with 2.3 terminal OH and 2.3 bridging OH per nm²", "note": "1s of C in Hthd, bonded to O and 2 C; counted from free Hthd's C bonded to O and 2 C (the mean of 2 such atoms, at 292.26 eV in r²SCAN, which lie from 292.21 to 292.31); its own record has a doubt; its sort is unchecked against measurements. Its energy was slow to settle, probably as electrons drifted into a level that the hole pulls down, so every functional's value may include some or all of that transfer.", "HSE06": 0.21, "PBEsol": 0.13}]}, {"quantity": "shift from free Hthd's O bonded to H and C, in eV", "methods_and_checks": ["Plane-wave PAW DFT in VASP 6.6.1, as the difference of total energies with and without a core hole, corrected on a surface for the hole's periodic images. Each functional takes the same structure, which r²SCAN+rVV10 in our DFT code relaxed, mostly from a learned potential's proposal. Each element's binding energies are tied to one measured line, so the functionals' agreement on their size shows little, and it's their changes between members that test them. The runs have a frozen core, and on our test molecules r²SCAN's 2p shifts of Al, Si, P and S were on average 6 to 7% larger than all-electron PySCF's, by up to 0.6 eV, and some metals' were off by as large a share or more. A small shift whose initial- and final-state parts nearly cancel can be off by a larger one. A member with unlike atoms of an element gives the sort that its note names. Unless the quantity names an element, that atom can be of another element from one member to the next, as the one that binds comes first. Outside metals each face has its own zero, its vacuum level, so a change of binding energy between faces includes that of their potentials, and spectra wouldn't show it as it stands. Members can differ in their site and coverage, and their own records have the known errors."], "members": [{"member": "hydroxylated α-Al₂O₃(0001), with 15.3 bridging OH per nm²", "note": "1s of O in Hthd (which has no bond to the surface), bonded to H and C; counted from free Hthd's O bonded to H and C; its sort is unchecked against measurements", "r²SCAN": -0.21, "HSE06": -0.21, "PBEsol": -0.27}, {"member": "α-cristobalite SiO₂(101) with 4.9 single silanols per nm²", "note": "1s of O in Hthd (which has no bond to the surface), bonded to H and C; counted from free Hthd's O bonded to H and C; its sort is unchecked against measurements", "r²SCAN": 0.74, "HSE06": 0.75, "PBEsol": 0.7}, {"member": "hydroxylated monoclinic HfO₂(-111), with 2.3 terminal OH and 2.3 bridging OH per nm²", "note": "1s of O in Hthd, bonded to H and C, and to Hf of the surface; counted from free Hthd's O bonded to H and C; its sort is unchecked against measurements", "r²SCAN": 0.63, "HSE06": 0.63, "PBEsol": 0.52}], "agreement": {"margin": 0.1, "all methods": {"on_each_member's_sign": {"agree": 3, "disagree": 0}, "on_each_pair's_order": {"agree": 3, "disagree": 0}}, "HSE06 against r²SCAN": {"on_each_member's_sign": {"agree": 3, "disagree": 0}, "on_each_pair's_order": {"agree": 3, "disagree": 0}, "mean_difference": 0.00333, "mean_absolute_difference_as_percent_of_the_mean_size": 0.6, "mean_absolute_difference_in_changes_between_members_as_percent_of_their_mean_size": 1.1}, "PBEsol against r²SCAN": {"on_each_member's_sign": {"agree": 3, "disagree": 0}, "on_each_pair's_order": {"agree": 3, "disagree": 0}, "mean_difference": -0.07, "mean_absolute_difference_as_percent_of_the_mean_size": 13.3, "mean_absolute_difference_in_changes_between_members_as_percent_of_their_mean_size": 7.4}}}, {"quantity": "shift from free Hthd's C bonded to 3 H and C, in eV", "methods_and_checks": ["Plane-wave PAW DFT in VASP 6.6.1, as the difference of total energies with and without a core hole, corrected on a surface for the hole's periodic images. Each functional takes the same structure, which r²SCAN+rVV10 in our DFT code relaxed, mostly from a learned potential's proposal. Each element's binding energies are tied to one measured line, so the functionals' agreement on their size shows little, and it's their changes between members that test them. The runs have a frozen core, and on our test molecules r²SCAN's 2p shifts of Al, Si, P and S were on average 6 to 7% larger than all-electron PySCF's, by up to 0.6 eV, and some metals' were off by as large a share or more. A small shift whose initial- and final-state parts nearly cancel can be off by a larger one. A member with unlike atoms of an element gives the sort that its note names. Unless the quantity names an element, that atom can be of another element from one member to the next, as the one that binds comes first. Outside metals each face has its own zero, its vacuum level, so a change of binding energy between faces includes that of their potentials, and spectra wouldn't show it as it stands. Members can differ in their site and coverage, and their own records have the known errors."], "members": [{"member": "hydroxylated α-Al₂O₃(0001), with 15.3 bridging OH per nm²", "note": "1s of C in Hthd (which has no bond to the surface), bonded to 3 H and C; counted from free Hthd's C bonded to 3 H and C (the one at 290.46 eV in r²SCAN, 1.53 Å from its heavy neighbour); its sort is unchecked against measurements. Of its like atoms that share a line, only the one with the hole gives the shift. They differ in the gas, so a step to another member can include a change of atom.", "r²SCAN": -0.75, "HSE06": -0.74, "PBEsol": -0.8}, {"member": "α-cristobalite SiO₂(101) with 4.9 single silanols per nm²", "note": "1s of C in Hthd (which has no bond to the surface), bonded to 3 H and C; counted from free Hthd's C bonded to 3 H and C (the one at 290.43 eV in r²SCAN, 1.54 Å from its heavy neighbour); its sort is unchecked against measurements. Of its like atoms that share a line, only the one with the hole gives the shift. They differ in the gas, so a step to another member can include a change of atom.", "r²SCAN": -0.15, "HSE06": -0.16}, {"member": "hydroxylated monoclinic HfO₂(-111), with 2.3 terminal OH and 2.3 bridging OH per nm²", "note": "1s of C in Hthd, bonded to 3 H and C; counted from free Hthd's C bonded to 3 H and C (the mean of 6 such atoms, at 290.37 eV in r²SCAN, which lie from 290.15 to 290.46); its sort is unchecked against measurements", "r²SCAN": -0.25, "HSE06": -0.24, "PBEsol": -0.31}]}, {"quantity": "shift from free Hthd's C bonded to 4 C, in eV", "methods_and_checks": ["Plane-wave PAW DFT in VASP 6.6.1, as the difference of total energies with and without a core hole, corrected on a surface for the hole's periodic images. Each functional takes the same structure, which r²SCAN+rVV10 in our DFT code relaxed, mostly from a learned potential's proposal. Each element's binding energies are tied to one measured line, so the functionals' agreement on their size shows little, and it's their changes between members that test them. The runs have a frozen core, and on our test molecules r²SCAN's 2p shifts of Al, Si, P and S were on average 6 to 7% larger than all-electron PySCF's, by up to 0.6 eV, and some metals' were off by as large a share or more. A small shift whose initial- and final-state parts nearly cancel can be off by a larger one. A member with unlike atoms of an element gives the sort that its note names. Unless the quantity names an element, that atom can be of another element from one member to the next, as the one that binds comes first. Outside metals each face has its own zero, its vacuum level, so a change of binding energy between faces includes that of their potentials, and spectra wouldn't show it as it stands. Members can differ in their site and coverage, and their own records have the known errors."], "members": [{"member": "hydroxylated α-Al₂O₃(0001), with 15.3 bridging OH per nm²", "note": "1s of C in Hthd (which has no bond to the surface), bonded to 4 C; the mean of 1 at -0.49 and 1 at -0.30 in r²SCAN; counted from free Hthd's C bonded to 4 C (the one at 290.72 eV in r²SCAN, 1.53, 1.53, 1.54 and 1.54 Å from its heavy neighbours) and free Hthd's C bonded to 4 C (the one at 290.98 eV in r²SCAN, 1.51, 1.53, 1.54 and 1.54 Å from its heavy neighbours); its sort is unchecked against measurements", "r²SCAN": -0.39, "HSE06": -0.39, "PBEsol": -0.44}, {"member": "α-cristobalite SiO₂(101) with 4.9 single silanols per nm²", "note": "1s of C in Hthd (which has no bond to the surface), bonded to 4 C; counted from free Hthd's C bonded to 4 C (the one at 290.72 eV in r²SCAN, 1.53, 1.53, 1.54 and 1.54 Å from its heavy neighbours); its sort is unchecked against measurements. Of its like atoms that share a line, only the one with the hole gives the shift. They differ in the gas, so a step to another member can include a change of atom.", "r²SCAN": 0.32, "HSE06": 0.32, "PBEsol": 0.28}, {"member": "hydroxylated monoclinic HfO₂(-111), with 2.3 terminal OH and 2.3 bridging OH per nm²", "note": "1s of C in Hthd, bonded to 4 C; counted from free Hthd's C bonded to 4 C (the one at 290.72 eV in r²SCAN, 1.53, 1.53, 1.54 and 1.54 Å from its heavy neighbours); its sort is unchecked against measurements. Of its like atoms that share a line, only the one with the hole gives the shift. They differ in the gas, so a step to another member can include a change of atom.", "r²SCAN": 0.12, "HSE06": 0.13, "PBEsol": 0.06}], "agreement": {"margin": 0.1, "all methods": {"on_each_member's_sign": {"agree": 2, "disagree": 0, "too_close_to_tell": 1}, "on_each_pair's_order": {"agree": 3, "disagree": 0}}, "HSE06 against r²SCAN": {"on_each_member's_sign": {"agree": 3, "disagree": 0}, "on_each_pair's_order": {"agree": 3, "disagree": 0}, "mean_difference": 0.00333, "mean_absolute_difference_as_percent_of_the_mean_size": 1.2, "mean_absolute_difference_in_changes_between_members_as_percent_of_their_mean_size": 1.4}, "PBEsol against r²SCAN": {"on_each_member's_sign": {"agree": 2, "disagree": 0, "too_close_to_tell": 1}, "on_each_pair's_order": {"agree": 3, "disagree": 0}, "mean_difference": -0.05, "mean_absolute_difference_as_percent_of_the_mean_size": 18.1, "mean_absolute_difference_in_changes_between_members_as_percent_of_their_mean_size": 2.8}}}, {"quantity": "shift from free Hthd's C bonded to H and 2 C, in eV", "methods_and_checks": ["Plane-wave PAW DFT in VASP 6.6.1, as the difference of total energies with and without a core hole, corrected on a surface for the hole's periodic images. Each functional takes the same structure, which r²SCAN+rVV10 in our DFT code relaxed, mostly from a learned potential's proposal. Each element's binding energies are tied to one measured line, so the functionals' agreement on their size shows little, and it's their changes between members that test them. The runs have a frozen core, and on our test molecules r²SCAN's 2p shifts of Al, Si, P and S were on average 6 to 7% larger than all-electron PySCF's, by up to 0.6 eV, and some metals' were off by as large a share or more. A small shift whose initial- and final-state parts nearly cancel can be off by a larger one. A member with unlike atoms of an element gives the sort that its note names. Unless the quantity names an element, that atom can be of another element from one member to the next, as the one that binds comes first. Outside metals each face has its own zero, its vacuum level, so a change of binding energy between faces includes that of their potentials, and spectra wouldn't show it as it stands. Members can differ in their site and coverage, and their own records have the known errors."], "members": [{"member": "hydroxylated α-Al₂O₃(0001), with 15.3 bridging OH per nm²", "note": "1s of C in Hthd (which has no bond to the surface), bonded to H and 2 C; counted from free Hthd's C bonded to H and 2 C; its sort is unchecked against measurements", "r²SCAN": -0.33, "HSE06": -0.32, "PBEsol": -0.38}, {"member": "α-cristobalite SiO₂(101) with 4.9 single silanols per nm²", "note": "1s of C in Hthd (which has no bond to the surface), bonded to H and 2 C; counted from free Hthd's C bonded to H and 2 C; its sort is unchecked against measurements", "r²SCAN": 0.48, "HSE06": 0.48, "PBEsol": 0.44}, {"member": "hydroxylated monoclinic HfO₂(-111), with 2.3 terminal OH and 2.3 bridging OH per nm²", "note": "1s of C in Hthd, bonded to H and 2 C; counted from free Hthd's C bonded to H and 2 C; its sort is unchecked against measurements", "r²SCAN": 0.22, "HSE06": 0.24, "PBEsol": 0.15}], "agreement": {"margin": 0.1, "all methods": {"on_each_member's_sign": {"agree": 3, "disagree": 0}, "on_each_pair's_order": {"agree": 3, "disagree": 0}}, "HSE06 against r²SCAN": {"on_each_member's_sign": {"agree": 3, "disagree": 0}, "on_each_pair's_order": {"agree": 3, "disagree": 0}, "mean_difference": 0.01, "mean_absolute_difference_as_percent_of_the_mean_size": 2.9, "mean_absolute_difference_in_changes_between_members_as_percent_of_their_mean_size": 2.5}, "PBEsol against r²SCAN": {"on_each_member's_sign": {"agree": 3, "disagree": 0}, "on_each_pair's_order": {"agree": 3, "disagree": 0}, "mean_difference": -0.0533, "mean_absolute_difference_as_percent_of_the_mean_size": 15.5, "mean_absolute_difference_in_changes_between_members_as_percent_of_their_mean_size": 3.7}}}]}